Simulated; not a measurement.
{"reaction": "[TaO(OH)₄(H₂O)]⁻ + C₆H₆O₃ ⇌ [TaO(C₆H₅O₃)(OH)₃]⁻ + 2 H₂O", "what": "Exchange of hydroxide, oxide or water for C₆H₆O₃, to give Ta(V) with 1 × maltolate, at a net charge of −1", "ligand": {"name": "maltolate", "as_a_neutral_molecule": "C₆H₆O₃", "SMILES_without_its_movable_protons,_and_with_its_donors_numbered": "Cc1occc(=[O:1])c1[O-:2]"}, "about": "An equilibrium in water at 25 °C and infinite dilution, of the sort that decides what wet etches, cleans and polishes dissolve and keep in solution. A complex here has one central atom, and is given in its lowest form found, with whatever number of bound waters that has. Ions and ligands are crossed to fill series, so many of these species would really precipitate, polymerise or react further, or form too slowly to be seen, and none of that is considered.", "series": ["Exchange of hydroxide, oxide or water for C₆H₆O₃, to give M(V) with 1 × maltolate, at a net charge of −1", "Exchange of hydroxide, oxide or water for L, with a charge of 0, to give Ta(V) with 1 × L, at a net charge of −1", "Exchange of hydroxide, oxide or water for C₆H₆O₃, to give Ta(V) with n × maltolate, at a net charge of −1", "Exchange of hydroxide, oxide or water for C₆H₆O₃, to give Ta(V) with 1 × maltolate, at a net charge of q"], "method": {"solvent": "There are two models of the water, both inside a continuum. The fuller one gives each solute 12 explicit outer waters, beyond any that are bound to its centre. The other has no outer waters. The continuum has no hydrogen bonds, and hydrates small or highly charged ions too weakly, so without outer waters a reaction that neutralises charge is often too favourable by many powers of ten.", "structures": "The learned potential OrbMol-v2, with a cheap continuum and corrections from DFT, searched the number of bound waters, the donors, the protons' places, the shape and the conformation. The lowest forms were then relaxed in B3LYP-D4 by PySCF, in C-PCM water with SMD's radii, with def2-SVP on H to F, def2-TZVP on heavier atoms (less the main groups' f functions), and diffuse functions on N, chalcogens and halogens. They were ranked by their free energy in ωB97M-V, the main method, less 8 kJ/mol for each bound water, which is our estimate of its gain from outer waters. The lowest was given outer waters, as were any close second and any likely form with one or two more bound waters, which may last only among outer ones. The lowest of those was then taken, by that method and the potential's vibrations, or by DFT's own where those were in doubt. It's used in every method. The model with no outer waters uses the form from which that cluster was begun, which needn't be its own lowest. Except under its clusters, a species is described below as it is with no outer waters.", "outer_waters": "The learned potential searched about 250 arrangements of the outer waters on that form, and B3LYP-D4 relaxed the whole of the likeliest cluster in which the solute keeps its protons and ligands. Its vibrations are from one-sided differences of DFT's forces, less the potential's estimate of their anharmonic error. A solute X has the chemical potential of X(H₂O)₁₂, less that of (H₂O)₁₂ at a twelfth of the liquid's concentration. One minimum so stands for the liquid's many arrangements. Bound waters may come off as it relaxes, which leaves more than 12 outer ones, and those further ones are subtracted at water's own chemical potential. The solute's conformation isn't searched again among the waters, so it may keep an inner hydrogen bond that they would really open. A free ligand, or an ion with only water's ligands, usually has the mean of two or three independent searches. Any CCSD(T) value with outer waters is ωB97M-V's, plus what CCSD(T) changes in the reaction without them, in which each proton is for this counted as H₃O⁺ less H₂O. There is none if a species has another form among the waters.", "free_energies": "All methods share the terms for nuclear motion: a rigid rotor with B3LYP-D4's unscaled harmonic vibrations, from differences of its forces, with Grimme's free-rotor entropy for modes under about 100 cm⁻¹. Small imaginary wavenumbers, which waters' nearly free turns often give, count as real. The terms include the spin's multiplicity and the symmetry number, which for a complex and its clusters is that of its donors on the nearest ideal polyhedron, halved if it's chiral and its ligand isn't. A linear complex has the whole molecule's, if that is larger. Other forms, conformers and orbital degeneracy aren't counted. Solutes are at 1 mol/L, and water is the pure liquid.", "stand_ins": "So it searched again, with a closed-shell element standing in for the centre, for the forms and outer waters of [TaO(OH)₄(H₂O)]⁻, and for the forms and outer waters of [TaO(C₆H₅O₃)(OH)₃]⁻. DFT relaxed both results with the real element, and the second was taken if it was clearly lower or a new form.", "energies": "Final energies are single points by PySCF, in the def2-TZVPD basis with density fitting, in SMD's continuum of water at 25 °C, with SMD18's radii for Br and I and at least 2 Å for each metal. Elements past Kr have def2's scalar-relativistic core potentials, and there is no other relativity, no spin–orbit coupling and no counterpoise correction. The second continuum is C-PCM, with 1.2 times the van der Waals radii (1.32 Å for H, and at least 2.4 Å for metals) and no surface tensions. The values in a vacuum are on the same structures. There most ions with two or more negative charges don't bind their last electrons, which only the basis holds in. CCSD(T) is a composite estimate of its basis limit in a vacuum, with ωB97M-V's solvation energy added: Hartree–Fock in quadruple zeta, MP2's correlation extrapolated from triple and quadruple zeta (both by PySCF), and Psi4's DLPNO-CCSD(T) less its local MP2 in triple zeta, with its normal cut-offs, but for a tight one on pairs and looser ones on triples. The bases are jun-cc-pV(n+d)Z for H, B to F and Al to Cl, cc-pwCVnZ for the d block, and aug-cc-pwCVnZ less its highest diffuse shell for the heavier p block, with core potentials from Cu on. The d block's outer cores and the heavier p block's d shells are correlated, and other cores are frozen. On 14 small reactions of ours, the local approximation was 0.014 eV (0.6% of their mean size) from canonical CCSD(T) on average, and at most 0.04 eV (3%), and bound every complex a little too weakly. The local approximation can err more for a metal's oxo ions than for other species. On seven such reactions it was within 0.04 eV of canonical CCSD(T) for four, and off by 1.0, 2.2 and 2.3 powers of ten for the rest, the last being for HMnO₄'s pKa with no outer waters, which it puts at −2.0 against the canonical −4.3 (about 50% off).", "water": "With outer waters, a water molecule's chemical potential is the step from (H₂O)₁₂ to (H₂O)₁₃, by the means of about 16 searches of each. Without them, it's that of one molecule in the continuum, at 55.34 mol/L.", "properties": "Charges, spins and Wiberg's bond orders are of ωB97M-V's orbitals in SMD, in intrinsic atomic orbitals that are built on the free atoms' Hartree–Fock orbitals. The frontier levels are that calculation's too, where the lowest empty one is often a diffuse state, and the dipole is about the centre of mass.", "tests": "Of 464 species that were searched again with twice the starts, 13 came out over 14 kJ/mol lower with outer waters, which is 2.5 powers of ten in a constant, and 13 as much higher. The largest fall was 25 kJ/mol. Of 925 searches of outer waters on ions that had several, 1 ended over 25 kJ/mol above their middle one, or the lower of two. Such a stray is left out, but wouldn't be noticed in a complex with a ligand, which nearly always has only one. In 189 reactions with no outer waters, ωB97M-V/def2-QZVPPD was 2.9 kJ/mol from the main method on average (4.2% of their free energies' mean size). In 189 reactions with no outer waters, ωB97M-V by Psi4 was 0.9 kJ/mol from the main method on average (1.3% of their free energies' mean size).", "runs": "The runs below include those on rival forms, whose warnings needn't apply to the forms that are used."}, "results": [{"model": "with 12 outer waters", "equation": "[TaO(OH)₄(H₂O)]⁻ + C₆H₆O₃ ⇌ [TaO(C₆H₅O₃)(OH)₃]⁻ + 2 H₂O", "known_error": "We found too few measured constants of this sort to check it. As a rough guide, this is the check of our binding constants. Against 553 binding constants that were measured, or follow from measured constants, ωB97M-V's values with 12 outer waters were 2.5 powers of ten off on average (50% of their mean size), with a mean error of +1.8.", "scatter": "Independent searches of one solute's outer waters scatter by about 6 kJ/mol, which here is a standard deviation of about 1.4 in the value.", "log₁₀ K of exchange": {"ωB97M-V": 7.9, "PBE0-D3(BJ)": 9.7, "r²SCAN-D4": 9.2, "CCSD(T)": 8.9}, "agreement": "The 4 methods agree in sign, and span 1.8, or 23% of ωB97M-V's value. They share the structures and the model of the water, whose errors aren't in that spread."}, {"model": "with no outer waters", "equation": "[TaO(OH)₄(H₂O)]⁻ + C₆H₆O₃ ⇌ [TaO(C₆H₅O₃)(OH)₃]⁻ + 2 H₂O", "known_error": "We found too few measured constants of this sort to check it. As a rough guide, this is the check of our binding constants. Against 553 binding constants that were measured, or follow from measured constants, ωB97M-V's values with no outer waters were 9.3 powers of ten off on average (185% of their mean size), with a mean error of +9.3.", "log₁₀ K of exchange": {"ωB97M-V": 7.9, "PBE0-D3(BJ)": 8.3, "r²SCAN-D4": 8.3, "LC-ωPBE-D3(BJ)": 8.3, "CCSD(T)": 9.0}, "agreement": "The 5 methods agree in sign, and span 1.1, or 14% of ωB97M-V's value. They share the structures and the model of the water, whose errors aren't in that spread.", "in_another_continuum": {"ωB97M-V in C-PCM": 8.2}}], "free_energy's_parts_kJ_per_mol": {"ωB97M-V energy in a vacuum": -38.6, "ωB97M-V SMD solvation": -0.8, "B3LYP-D4 nuclear motion, with spin and symmetry": -5.8, "total with no outer waters": -45.2, "ωB97M-V change to the model with outer waters": 0.2, "total with 12 outer waters": -45.0}, "species": [{"species": "[TaO(OH)₄(H₂O)]⁻", "spin": "singlet", "coordination_number": 6, "shape": "distorted octahedral", "opposite_each_other": ["H₂O and O", "OH and OH", "OH and OH"], "bonds_to_the_centre": [{"donor": "O", "B3LYP-D4_lengths_Å": [1.787], "ωB97M-V_bond_orders": [1.6]}, {"donor": "OH", "B3LYP-D4_lengths_Å": [1.994, 2.007, 2.034, 2.035], "ωB97M-V_bond_orders": [0.76, 0.73, 0.65, 0.65]}, {"donor": "H₂O", "B3LYP-D4_lengths_Å": [2.523], "ωB97M-V_bond_orders": [0.16]}], "ωB97M-V_charges_e": {"Ta": 1.88, "H₂O": 0.1, "OH, on average": -0.53, "O": -0.88}, "most_positive_proton": {"on": "O", "ωB97M-V_charge_e": 0.424, "B3LYP-D4_bond_length_Å": 0.97}, "ωB97M-V_levels_eV": {"highest filled": -10.027, "lowest empty": 0.773}, "ωB97M-V_dipole_D": 13.28, "ωB97M-V_SMD_solvation_energy_kJ_per_mol": -378.6, "CCSD_T1_diagnostic": 0.0188, "B3LYP-D4_zero_point_energy_kJ_per_mol": 201.5, "symmetry_number": 4, "searched": {"relaxations by the learned potential": 528, "constitutions ranked by DFT": 20, "forms that DFT began to relax": 14}, "other_forms": [{"form": "[Ta(OH)₆]⁻", "spin": "singlet", "shape": "octahedral", "donors": {"OH": 6}, "free_energy_above_it_with_no_outer_waters_kJ_per_mol": {"ωB97M-V": -2.2, "PBE0-D3(BJ)": 0.2, "r²SCAN-D4": -2.7, "LC-ωPBE-D3(BJ)": -3.8}}, {"form": "[TaO(OH)₄]⁻", "spin": "singlet", "shape": "trigonal bipyramidal", "donors": {"OH": 4, "O": 1}, "free_energy_above_it_with_no_outer_waters_kJ_per_mol": {"ωB97M-V": -0.4, "PBE0-D3(BJ)": -6.9, "r²SCAN-D4": -1.3, "LC-ωPBE-D3(BJ)": -3.8}}], "forms_compared_with_outer_waters": {"about": "Each is from its own search, and as DFT left it. Their free energies are by ωB97M-V and the learned potential's vibrations, and are unsure by about 10 kJ/mol. ", "forms": [{"form": "[TaO(OH)₄(H₂O)]⁻", "spin": "singlet", "shape": "octahedral", "donors": {"H₂O": 1, "OH": 4, "O": 1}, "free_energy_kJ_per_mol": 0}, {"form": "[Ta(OH)₆]⁻", "spin": "singlet", "shape": "octahedral", "donors": {"OH": 6}, "free_energy_kJ_per_mol": 18}]}, "its_clusters_with_outer_waters": [{"hydrogen_bonds_given_to_the_outer_waters": 6, "hydrogen_bonds_taken_from_them": 7, "ωB97M-V_charge_on_them_e": -0.27, "B3LYP-D4_bonds_to_the_centre_Å": {"O": [1.789], "OH": [1.971, 2.011, 2.039, 2.081], "H₂O": [2.426]}, "ωB97M-V_chemical_potential_less_that_with_no_outer_waters_kJ_per_mol": -10.8}, {"hydrogen_bonds_given_to_the_outer_waters": 4, "hydrogen_bonds_taken_from_them": 7, "ωB97M-V_charge_on_them_e": -0.29, "B3LYP-D4_bonds_to_the_centre_Å": {"O": [1.802], "OH": [1.969, 2.004, 2.025, 2.089], "H₂O": [2.365]}, "ωB97M-V_chemical_potential_less_that_with_no_outer_waters_kJ_per_mol": -11.0}]}, {"species": "C₆H₆O₃", "spin": "singlet", "the_ligands'_movable_protons_are_on": {"phenolic O": 1}, "most_positive_proton": {"on": "O", "ωB97M-V_charge_e": 0.414, "B3LYP-D4_bond_length_Å": 0.978}, "ωB97M-V_most_negative_donor's_charge_e": -0.65, "ωB97M-V_levels_eV": {"highest filled": -8.84, "lowest empty": 0.68}, "ωB97M-V_dipole_D": 6.13, "ωB97M-V_SMD_solvation_energy_kJ_per_mol": -30.5, "CCSD_T1_diagnostic": 0.0155, "B3LYP-D4_zero_point_energy_kJ_per_mol": 293.5, "symmetry_number": 1, "searched": {"relaxations by the learned potential": 132, "constitutions ranked by DFT": 2, "forms that DFT began to relax": 2}, "its_clusters_with_outer_waters": [{"hydrogen_bonds_given_to_the_outer_waters": 1, "hydrogen_bonds_taken_from_them": 3, "ωB97M-V_charge_on_them_e": -0.08, "ωB97M-V_chemical_potential_less_that_with_no_outer_waters_kJ_per_mol": 12.6}, {"hydrogen_bonds_given_to_the_outer_waters": 1, "hydrogen_bonds_taken_from_them": 4, "ωB97M-V_charge_on_them_e": -0.12, "ωB97M-V_chemical_potential_less_that_with_no_outer_waters_kJ_per_mol": 14.4}, {"hydrogen_bonds_given_to_the_outer_waters": 1, "hydrogen_bonds_taken_from_them": 3, "ωB97M-V_charge_on_them_e": -0.07, "ωB97M-V_chemical_potential_less_that_with_no_outer_waters_kJ_per_mol": 21.1}]}, {"species": "[TaO(C₆H₅O₃)(OH)₃]⁻", "spin": "singlet", "coordination_number": 6, "shape": "distorted octahedral", "opposite_each_other": ["O and carbonyl O of C₆H₅O₃", "OH and OH", "OH and phenolic O of C₆H₅O₃"], "bonds_to_the_centre": [{"donor": "phenolic O of C₆H₅O₃", "B3LYP-D4_lengths_Å": [2.104], "ωB97M-V_bond_orders": [0.51]}, {"donor": "carbonyl O of C₆H₅O₃", "B3LYP-D4_lengths_Å": [2.358], "ωB97M-V_bond_orders": [0.24]}, {"donor": "O", "B3LYP-D4_lengths_Å": [1.788], "ωB97M-V_bond_orders": [1.61]}, {"donor": "OH", "B3LYP-D4_lengths_Å": [2.002, 2.007, 2.01], "ωB97M-V_bond_orders": [0.74, 0.73, 0.7]}], "ωB97M-V_charges_e": {"Ta": 1.87, "C₆H₅O₃": -0.47, "OH, on average": -0.51, "O": -0.87}, "most_positive_proton": {"on": "O", "ωB97M-V_charge_e": 0.391, "B3LYP-D4_bond_length_Å": 0.968}, "ωB97M-V_levels_eV": {"highest filled": -8.459, "lowest empty": 0.525}, "ωB97M-V_dipole_D": 18.68, "ωB97M-V_SMD_solvation_energy_kJ_per_mol": -348.3, "CCSD_T1_diagnostic": 0.019, "B3LYP-D4_zero_point_energy_kJ_per_mol": 374.3, "symmetry_number": 1, "searched": {"relaxations by the learned potential": 352, "constitutions ranked by DFT": 40, "forms that DFT began to relax": 18}, "B3LYP-D4_harmonic_wavenumbers_cm⁻¹": "41 71 82 92 134 146 165 179 186 189 209 219 235 255 268 312 323 345 354 464 499 504 522 532 540 551 558 594 616 641 646 737 764 841 848 863 937 966 1034 1067 1103 1216 1274 1300 1370 1404 1415 1422 1497 1547 1612 1651 3033 3103 3167 3225 3249 3819 3820 3822", "B3LYP-D4_atoms_Å": "Ta 0.000 0.000 0.000; C -3.644 -1.061 3.424; C -2.495 -1.898 2.994; O -2.433 -3.104 3.614; C -1.469 -3.989 3.357; C -0.480 -3.747 2.452; C -0.478 -2.502 1.758; O 0.385 -2.149 0.890; C -1.537 -1.561 2.063; O -1.510 -0.410 1.407; H -3.646 -0.110 2.877; H -3.584 -0.853 4.505; H -4.595 -1.586 3.237; H -1.573 -4.902 3.945; H 0.292 -4.494 2.268; O -1.028 -1.068 -1.353; O -0.619 1.621 -0.431; O 1.650 -0.255 -1.120; O 1.230 0.521 1.491; H -0.908 -2.028 -1.377; H 1.724 -0.169 1.956; H 1.512 -0.622 -2.004", "its_clusters_with_outer_waters": [{"hydrogen_bonds_given_to_the_outer_waters": 2, "hydrogen_bonds_taken_from_them": 7, "ωB97M-V_charge_on_them_e": -0.37, "B3LYP-D4_bonds_to_the_centre_Å": {"phenolic O of C₆H₅O₃": [2.106], "carbonyl O of C₆H₅O₃": [2.304], "O": [1.803], "OH": [1.955, 2.001, 2.055]}, "ωB97M-V_chemical_potential_less_that_with_no_outer_waters_kJ_per_mol": -12.7}], "the_first_cluster's_B3LYP-D4_atoms_Å": "Ta 0.000 0.000 0.000; C -3.508 0.423 3.695; C -2.517 -0.657 3.454; O -2.612 -1.697 4.319; C -1.815 -2.765 4.246; C -0.857 -2.893 3.287; C -0.703 -1.844 2.336; O 0.127 -1.849 1.369; C -1.552 -0.683 2.472; O -1.352 0.291 1.589; H -3.776 0.911 2.748; H -3.092 1.194 4.368; H -4.411 0.009 4.163; H -2.030 -3.498 5.023; H -0.231 -3.785 3.247; O -1.492 -1.131 -0.847; O -0.416 1.560 -0.802; O 1.213 -0.954 -1.275; O 1.554 0.594 1.027; H -1.336 -2.082 -0.939; H 2.149 -0.017 1.518; H 0.832 -1.631 -1.888; O -4.477 1.185 -1.738; H -3.891 1.885 -1.361; H -4.439 0.461 -1.072; O -2.685 3.040 -0.726; H -1.851 2.518 -0.849; H -2.694 3.160 0.247; O 0.396 -2.839 -3.096; H 0.948 -2.504 -3.840; H -0.527 -2.808 -3.439; O 3.341 -1.206 2.175; H 2.845 -1.869 2.679; H 3.461 -1.606 1.276; O -2.487 -0.174 -3.178; H -2.068 -0.509 -2.340; H -3.272 0.319 -2.844; O -2.222 -2.723 -4.111; H -2.211 -2.765 -5.079; H -2.451 -1.786 -3.895; O -1.988 2.981 2.006; H -2.596 3.036 2.757; H -1.778 2.022 1.924; O 3.544 -2.012 -0.425; H 3.483 -2.964 -0.594; H 2.685 -1.635 -0.760; O 1.962 0.572 -3.477; H 1.103 1.034 -3.629; H 1.799 0.088 -2.634; O -0.539 1.808 -3.524; H -1.234 1.116 -3.608; H -0.444 1.861 -2.543; O -4.043 -0.895 0.083; H -3.102 -1.017 -0.209; H -4.491 -1.714 -0.172; O 2.024 -1.665 -5.030; H 2.014 -0.796 -4.550; H 1.569 -1.496 -5.869"}], "run_times": ["a search by a learned potential (OrbMol-v2, with a cheap continuum), with single points by B3LYP-D4 in C-PCM water in PySCF, 3 runs (3 to 15 atoms): 18 to 154 s each on 8 vCPUs (AMD EPYC).", "relaxation of the likeliest forms by B3LYP-D4 in C-PCM water, in PySCF, 4 runs (13 to 25 atoms): 68 to 1,172 s each on 8 vCPUs (AMD EPYC, Intel Xeon).", "a search by a learned potential (OrbMol-v2, with a cheap continuum), with single points and forces by B3LYP-D4 in C-PCM water in PySCF, 2 runs (16 to 28 atoms): 181 to 1,056 s each on 8 vCPUs (AMD EPYC, Intel Xeon).", "a search by a learned potential (OrbMol-v2, with a cheap continuum and a closed-shell stand-in for the centre), with single points by B3LYP-D4 in C-PCM water in PySCF (13 atoms): 87 s on 8 vCPUs (AMD EPYC).", "a search by a learned potential (OrbMol-v2, with a cheap continuum and a closed-shell stand-in for the centre), with single points and forces by B3LYP-D4 in C-PCM water in PySCF, 2 runs (16 to 28 atoms): 122 to 992 s each on 8 vCPUs (AMD EPYC).", "relaxation of the likeliest forms by B3LYP-D4 in C-PCM water, in PySCF, 3 runs (3 to 15 atoms): 17 to 198 s each on 4 vCPUs (AMD EPYC, Intel Xeon).", "vibrations by B3LYP-D4 in C-PCM water, in PySCF, 2 runs (3 to 10 atoms): 5 to 181 s each on 4 vCPUs (AMD EPYC, Intel Xeon).", "def2-TZVPD single points in PySCF, in four functionals in SMD water, and in ωB97M-V also in C-PCM and a vacuum, 12 runs (3 to 22 atoms): 11 to 1,383 s each on 4 vCPUs (AMD EPYC, Intel Xeon).", "vibrations by B3LYP-D4 in C-PCM water, in PySCF, 4 runs (13 to 22 atoms): 159 to 688 s each on 16 vCPUs (AMD EPYC, Intel Xeon).", "a search for forms with more bound waters by a learned potential (OrbMol-v2, with a cheap continuum), with single points by B3LYP-D4 in C-PCM water in PySCF, 2 runs (16 to 25 atoms): 44 to 69 s each on 8 vCPUs (AMD EPYC, Intel Xeon).", "a search of outer waters by a learned potential (OrbMol-v2, with a cheap continuum), 8 runs (49 to 58 atoms): 520 to 1,062 s each on 32 vCPUs (AMD EPYC, Intel Xeon).", "relaxation with outer waters by B3LYP-D4 in C-PCM water, in PySCF, 13 runs (49 to 58 atoms): 492 to 2,090 s each on 16 vCPUs (AMD EPYC, Intel Xeon).", "a search of outer waters by a learned potential (OrbMol-v2, with a cheap continuum), with a closed-shell stand-in for the centre, 5 runs (49 to 58 atoms): 1,105 to 1,845 s each on 32 vCPUs (AMD EPYC).", "def2-TZVPD single points in PySCF, in three functionals in SMD water, 7 runs (49 to 51 atoms): 984 to 1,669 s each on 16 vCPUs (AMD EPYC, Intel Xeon).", "vibrations with outer waters by B3LYP-D4 in C-PCM water, in PySCF, 13 runs (49 to 58 atoms): 1,224 to 2,779 s each on 32 vCPUs (AMD EPYC, Intel Xeon).", "relaxation of the likeliest forms by B3LYP-D4 in C-PCM water, in PySCF (28 atoms): 915 s on 16 vCPUs (AMD EPYC).", "def2-TZVPD single points in PySCF, in four functionals in SMD water, and in ωB97M-V also in C-PCM and a vacuum, 2 runs (25 atoms): 626 to 793 s each on 8 vCPUs (AMD EPYC).", "def2-TZVPD single points in PySCF, in three functionals in SMD water (58 atoms): 1,243 s on 32 vCPUs (AMD EPYC)."]}